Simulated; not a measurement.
{"formula": "Tl2CrF5", "space_group": "P4/mmm", "property": "band gap", "method": {"name": "HSE06, without phonons or spin–orbit coupling, but for the values that name the coupling", "program": "dft", "known_error": "In our tests on 44 magnetic insulators of 3d metals, HSE06 missed the measured gap, mostly an edge of absorption, by 0.7 eV on average, and was usually too wide."}, "notes": ["Whether the gap is direct is judged in the zone of the magnetic cell, which is twice as large as the crystal's primitive cell and folds its bands.", "Excitations within a partly filled d shell can absorb light far below this gap.", "That is with the moments along c, and is only an estimate, since a magnet's band edges may be other states in the two methods.", "The remaining notes are on the crystal's structure and ground state.", "r²SCAN+U can choose the wrong magnetic order, or give one to a crystal that really has none."], "values": {"band_gap_eV": 4.29, "gap_type": "indirect", "least_direct_gap_eV": 4.72, "band_gap_with_spin_orbit_eV": 4.17, "sizes_of_the_largest_moments_within_atomic_spheres_μB": {"Cr": 2.41}}, "structure": {"cell": {"a": 6.234, "c": 3.867}, "sites": [["Tl", "2e", 0, 0.5, 0.5], ["Cr", "1a", 0, 0, 0], ["F", "1b", 0, 0, 0.5], ["F", "4j", 0.2155, 0.2155, 0]], "relaxed_in": "r²SCAN+U (U = 1 eV on Cr)", "starting_structure": "a calculated one from the Alexandria database"}, "ground_state": {"method": "r²SCAN+U", "program": "dft", "energy_above_hull_meV_per_atom": 14, "band_gap_eV": 3.11, "band_gap_with_spin_orbit_eV": 3.0, "magnetic_order": "antiferromagnetic"}, "notes_on_the_results": {"notes": ["The gap with spin–orbit coupling is HSE06's, less the 0.12 eV that the coupling takes from the gap in r²SCAN+U on this structure."]}, "run_times": {"this_property": ["HSE06 single point with band energies (16 atoms, 3×3×3 k-mesh, bands at 4 k-points, spin-polarised): 44 s on 16 vCPUs (Intel Xeon)."]}}